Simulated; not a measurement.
{"formula": "AgCuZnSnSe4", "space_group": "I-4", "property": "lattice thermal conductivity", "of": {"temperature_K": 300}, "method": {"name": "the phonons' Boltzmann equation with three-phonon, four-phonon and isotope scattering, and wave-like tunnelling between branches, on forces from r²SCAN+rVV10", "program": "The DFT code, phono3py 4.13 and FourPhonon 1.3, with our own scripts for the force constants", "known_error": "In our test of r²SCAN near 300 K on 7 crystals with such strongly damped phonons, it was typically a factor of 1.4 from the measured value, and mostly too low."}, "notes": ["Ag and Cu are ordered here on sites with like surroundings, over which a real sample may mix them at random. The conductivity is the ordered model's. Scattering by disorder is left out, so the disordered alloy's may be several times lower, above all where it mixes unlike masses.", "The conductivity is a mean over directions, for the perfect lattice as it is at 0 K, whether or not that survives to this temperature.", "The force constants were fitted to the forces in 178 randomly displaced supercells, without the long-range forces of Born charges, for which the crystal's gap in r²SCAN+rVV10 is too narrow.", "The strongest bonds set the cubic forces' share, which says little of a loosely held atom.", "The carriers' medians are weighted by the heat that each mode carries, and that of the free path needn't be the product of the other two. These medians follow whichever modes still carry the heat, so more scattering can raise them.", "Branches are counted from the lowest at each wavevector.", "The phonons' mesh has 1,210 wavevectors, and a listed mode's share of the heat is that of all its equivalent wavevectors together. The modes nearest Γ also stand for the longer waves that the mesh misses, so their shares, and those of the lowest frequencies, depend on the mesh. The four-phonon rates are sampled at random, so the lifetime and share of a mode that is scattered mostly that way can be far off.", "Tunnelling between branches is in the conductivity, and is left out of the shares of the heat and of the medians.", "The grains' walls are taken to scatter every phonon. The values by axis within one grain have the bulk crystal's tunnelling.", "Wavevectors q are in the reciprocal axes of the conventional cell.", "The values leave out spin–orbit coupling.", "The remaining notes are on the crystal's structure and ground state.", "r²SCAN+rVV10 puts Cu's and Ag's filled d levels too high, so such a compound's gap is typically 0.6 to 1.1 eV too narrow, and can close."], "caution": "Some of these results are doubtful; see the notes after them.", "structure": {"cell": {"a": 5.804, "c": 11.531}, "sites": [["Ag", "2a", 0, 0, 0], ["Cu", "2c", 0, 0.5, 0.25], ["Zn", "2b", 0, 0, 0.5], ["Sn", "2d", 0, 0.5, 0.75], ["Se", "8g", 0.2257, 0.2497, 0.3727]], "relaxed_in": "r²SCAN+rVV10", "starting_structure": "a calculated one from the Open Quantum Materials Database"}, "values": {"conductivity_W_per_m_K": 1.9, "conductivity_by_axis_W_per_m_K": {"a": 1.9, "b": 1.9, "c": 1.9}, "isotopically_pure_conductivity_W_per_m_K": 1.9, "conductivity_in_100_nm_grains_W_per_m_K": 1.1, "conductivity_by_axis_within_one_100_nm_grain_W_per_m_K": {"a": 1.2, "b": 1.2, "c": 1.1}, "frequency_below_which_heat_is_carried_in_100_nm_grains_cm-1": {"50%": 33, "90%": 89}, "percent_of_heat_by_the_lowest_three_branches_in_100_nm_grains": 56, "lattice_thermal_diffusivity_mm2_per_s": 1.2, "isochoric_heat_capacity_MJ_per_m3_K": 1.63, "heat_carriers": {"median_free_path_nm": 67, "median_speed_km_per_s": 1.8, "median_lifetime_ps": 38, "percent_of_heat_capacity_that_carries_half_the_heat": 0.38}, "frequency_below_which_heat_is_carried_cm-1": {"50%": 22, "90%": 77}, "percent_of_heat_by_frequency_cm-1": {"0 to 20": 38, "20 to 30": 27, "30 to 40": 8, "40 to 50": 4, "50 to 60": 6, "60 to 70": 6, "70 to 80": 3, "80 to 90": 3, "90 to 100": 2, "over 100": 3}, "percent_of_heat_by_branch": {"1": 32, "2": 24, "3": 17, "4": 3, "5": 3, "6": 5, "7 to 24": 16}, "modes_that_carry_the_most_heat": [{"branch": 3, "at": "q = (1/11, 0, 0)", "equivalent_wavevectors": 4, "frequency_cm-1": 19, "speed_km_per_s": 3.6, "lifetime_ps": 68, "percent_of_heat": 6.2}, {"branch": 3, "at": "q = (0, 0, 1/5)", "equivalent_wavevectors": 2, "frequency_cm-1": 21, "speed_km_per_s": 3.6, "lifetime_ps": 100, "percent_of_heat": 5.3}, {"branch": 1, "at": "q = (1/11, 0, 1/5)", "equivalent_wavevectors": 8, "frequency_cm-1": 11, "speed_km_per_s": 1.4, "lifetime_ps": 170, "percent_of_heat": 4.1}, {"branch": 1, "at": "q = (1/11, 0, 0)", "equivalent_wavevectors": 4, "frequency_cm-1": 11, "speed_km_per_s": 2.0, "lifetime_ps": 140, "percent_of_heat": 4.1}, {"branch": 2, "at": "q = (1/11, 0, 0)", "equivalent_wavevectors": 4, "frequency_cm-1": 12, "speed_km_per_s": 2.1, "lifetime_ps": 130, "percent_of_heat": 4.0}, {"branch": 2, "at": "q = (1/11, 0, 1/5)", "equivalent_wavevectors": 8, "frequency_cm-1": 16, "speed_km_per_s": 2.0, "lifetime_ps": 70, "percent_of_heat": 3.4}, {"branch": 3, "at": "q = (1/11, 0, 1/5)", "equivalent_wavevectors": 8, "frequency_cm-1": 30, "speed_km_per_s": 3.4, "lifetime_ps": 20, "percent_of_heat": 3.0}, {"branch": 2, "at": "q = (1/11, 1/11, 1/5)", "equivalent_wavevectors": 8, "frequency_cm-1": 16, "speed_km_per_s": 1.6, "lifetime_ps": 91, "percent_of_heat": 2.4}], "heat_capacity_weighted_anharmonic_linewidth_percent_of_frequency": 4.6, "cubic_forces_at_classical_thermal_displacements_percent_of_harmonic": 23, "four_phonon_percent_of_heat_carrying_phonons_scattering": 29, "tunnelling_percent_of_conductivity": 6}, "ground_state": {"method": "r²SCAN+rVV10", "program": "dft", "energy_above_hull_meV_per_atom": 21, "magnetic_order": "none"}, "notes_on_the_results": {"notes": ["The conductivity would be 45% higher without four-phonon scattering, and 1% lower in the relaxation-time approximation.", "Our own correction for the longest sound waves, which phono3py's mesh samples poorly, gives 16% of the conductivity.", "Tunnelling isn't calculated again for the mean values without four-phonon scattering, with one isotope of each element and in grains, but is held at 0.11 W/(m K).", "By the fitted force constants, the lowest optical mode at Γ is 38 cm⁻¹, moving the atoms mostly perpendicular to c, with 41% of its kinetic energy on Ag, 32% on Se and 17% on Cu; and the lowest mode of the waves that double the cell, at q = (1/2, 1/2, 0), is 31 cm⁻¹, moving the atoms mostly perpendicular to c, with 55% of its kinetic energy on Ag and 35% on Se. Under 40 cm⁻¹ the fit can be off by tens of cm⁻¹, and can hide a weak instability.", "At 300 K its phonons are strongly damped. Heat then also shifts their frequencies, which is left out, and can change the value by a third or more.", "A separate calculation of its harmonic spectrum, by frozen waves, found no imaginary mode at its own wavevectors."]}, "run_times": {"this_property": ["Drawing of randomly displaced supercells: 1 s on 4 vCPUs (AMD EPYC).", "r²SCAN+rVV10 single point, 182 runs: from 20 s (32 atoms, 24 k-points) to 1.8 min (40 atoms, 20 k-points) on 16 vCPUs (AMD EPYC), summing to 1.7 h.", "phono3py and FourPhonon, phonon Boltzmann transport with three-phonon scattering and randomly sampled four-phonon processes, after a fit of force constants to given forces (8 atoms, 1,210 three-phonon q-points): 4.7 min on 16 vCPUs (AMD EPYC).", "Together these used 28 vCPU-hours."]}}